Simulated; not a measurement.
{"subject": "Segregation of N to the coincidence interface of Mo(110) with Ti-terminated TiN(111)", "series": ["Guests at the coincidence interface of Mo(110) with Ti-terminated TiN(111), in which the guest changes", "N at the interfaces of Mo (bcc), in which the other material or the faces that meet changes"], "method": "Plane-wave PAW r²SCAN, at a cutoff of 510 eV, with no spin–orbit coupling, zero-point energy or entropy. The periodic cell has 175 sites and one guest for every 0.98 nm² of the interface, 7.7 Å from its images. Its size is fixed, and its second interface, whose atoms are held, is 13.5 Å away across the Mo. The learned potential PET-MAD proposed forms at the interface from 104 starts. r²SCAN relaxed 6 of those forms, mostly the likeliest to be lowest. The perfect crystal, in a cell of 128 sites, was searched likewise. The starts had the guest both on sites and in holes, and an atom that it replaces goes to the perfect crystal. A guest beside a vacancy wasn't tried, and a large one may lie lower there. Nor was it tried on the sites of the TiN or inside that, where it may lie lower. Relaxations ran to 0.015 eV/Å, looser than the program's default, on 4 k-points with a Gaussian smearing of 0.25 eV. Each energy is a single point on 24 k-points, at a smearing of 0.15 eV, with a search for lower electronic states, extrapolated to no smearing. In those the program solves a few k-points and interpolates to the rest, which isn't its default, and the search's trials take a coarser mesh. The other cells' meshes are about as dense. The other methods are such single points on r²SCAN's lowest structures, scaled to their own volume of Mo: PBEsol (480 eV, lengths × 0.9932) and RPBE (480 eV, lengths × 1.008). Neighbours are an element's atoms up to 1.25 times as far as its nearest. A segregation energy is a form's energy less that of the guest's lowest form in the perfect crystal, so a negative one means that the interface binds it. Whether the guest would dissolve or precipitate isn't tested.", "known_errors": "In our tests on 6 cases at interfaces, twice the area moved the lowest segregation energy by 0.04 eV on average (8% of the mean size, and at most 0.11 eV), and the change in the work of separation by 0.07 eV on average (8% of the mean size, and at most 0.18 eV). Harder searches on other potentials found a form over 0.05 eV lower, in the bulk or at the interface, in none of 20 random cases, and on the faces in 4 of 20. None of those tests had a compound wire or SiO2. ", "lab_check": "Too few measurements could be compared to pass or fail our segregation energies at interfaces. Against the only one, a loosely measured enthalpy at Al's interface with Al₂O₃, r²SCAN bound the guest too weakly, by 57% of the measured size.", "clean_interface": {"method": "r²SCAN", "surface_cells_of_wire_and_partner": [14, 13], "angle_between_their_shortest_lattice_vectors_deg": 0.8, "wire_strain_percent": 0, "partner_principal_strains_percent": [0.2, -2.7], "wire_thickness_A": 13.5, "partner_thickness_A": 9.7, "wire_atoms_in_a_full_layer": 14, "wire_atoms_added_at_the_interface": 0, "wires_outer_layers": [{"atoms": 14, "spacing_from_the_partners_first_layer_A": 2.35}], "pairs_across_the_interface": {"Mo-N": {"shortest_A": 3.59}, "Mo-Ti": {"shortest_A": 2.71, "within_3.77_A": {"pairs_per_nm2": 51.9, "mean_A": 3.07}}}, "work_of_separation_J_m2": 5.09, "work_of_parting_one_layer_within_the_wire_J_m2": 6.05, "found_by": "learned potentials' searches over translations and the number of the wire's atoms, with the lowest forms relaxed in r²SCAN. The orientation and termination were chosen, and the interface was kept sharp."}, "in_the_perfect_crystal": [{"form": "interstitial", "r²SCAN": {"nearest_site_of_the_clean_cell_A": 1.58, "guest_to_neighbours_A": {"Mo": [1.93, 1.93, 2.19, 2.19, 2.19, 2.19]}, "guest_Voronoi_volume_A3": 9.2, "largest_move_of_the_host_A": 0.35, "guest_Bader_charge_e": -1.54}}, {"form": "in place of Mo", "r²SCAN": {"site_without_the_guest": {"neighbours": "14 Mo at a mean 2.91 Å", "Voronoi_volume_A3": 15.6}, "guest_off_that_site_A": 1.37, "guest_to_neighbours_A": {"Mo": [2.03, 2.12, 2.12, 2.12, 2.12]}, "guest_Voronoi_volume_A3": 12.8, "largest_move_of_the_host_A": 0.25, "guest_Bader_charge_e": -1.41, "above_the_lowest_eV": 1.05}}], "at_the_interface": [{"form": "interstitial, on the plane", "such_places_per_nm2": 1.02, "r²SCAN": {"nearest_site_of_the_clean_cell_A": 1.79, "guest_to_neighbours_A": {"Mo": [2.02, 2.07, 2.2], "Ti": [2.02, 2.02, 2.18]}, "guest_Voronoi_volume_A3": 9.1, "largest_move_of_the_host_A": 0.23, "guest_Bader_charge_e": -1.7, "segregation_energy_eV": -2.86}}, {"form": "interstitial, on the plane", "such_places_per_nm2": 1.02, "r²SCAN": {"nearest_site_of_the_clean_cell_A": 1.9, "guest_to_neighbours_A": {"Ti": [1.99, 2.06, 2.18], "Mo": [2.04, 2.05, 2.21]}, "guest_Voronoi_volume_A3": 9.1, "largest_move_of_the_host_A": 0.2, "guest_Bader_charge_e": -1.7, "segregation_energy_eV": -2.85}}, {"form": "interstitial, on the plane", "such_places_per_nm2": 1.02, "r²SCAN": {"nearest_site_of_the_clean_cell_A": 1.71, "guest_to_neighbours_A": {"Ti": [1.99, 2.05, 2.19], "Mo": [2.0, 2.1, 2.19]}, "guest_Voronoi_volume_A3": 9.1, "largest_move_of_the_host_A": 0.3, "guest_Bader_charge_e": -1.7, "segregation_energy_eV": -2.78}}, {"form": "interstitial, on the plane", "such_places_per_nm2": 1.02, "r²SCAN": {"nearest_site_of_the_clean_cell_A": 1.81, "guest_to_neighbours_A": {"Ti": [1.97, 2.09, 2.17], "Mo": [2.02, 2.07, 2.23]}, "guest_Voronoi_volume_A3": 9.2, "largest_move_of_the_host_A": 0.27, "guest_Bader_charge_e": -1.7, "segregation_energy_eV": -2.74}}, {"form": "interstitial, on the plane", "such_places_per_nm2": 1.02, "r²SCAN": {"nearest_site_of_the_clean_cell_A": 1.68, "guest_to_neighbours_A": {"Ti": [1.95, 2.13, 2.17], "Mo": [2.0, 2.09, 2.26]}, "guest_Voronoi_volume_A3": 9.3, "largest_move_of_the_host_A": 0.34, "guest_Bader_charge_e": -1.69, "segregation_energy_eV": -2.52}}, {"form": "interstitial, on the plane", "such_places_per_nm2": 1.02, "r²SCAN": {"nearest_site_of_the_clean_cell_A": 1.86, "guest_to_neighbours_A": {"Ti": [2.02, 2.07, 2.2], "Mo": [2.03, 2.05, 2.13], "N": [2.53]}, "guest_Voronoi_volume_A3": 8.9, "largest_move_of_the_host_A": 0.17, "guest_Bader_charge_e": -1.68, "segregation_energy_eV": -2.48}}], "lowest_form": {"segregation_energy_eV": {"r²SCAN": -2.86, "PBEsol": -2.74, "RPBE": -2.59}, "agreement": "The methods agree on the sign. In r²SCAN, PBEsol and RPBE the interface binds the guest. They span 0.27 eV, or 9% of the largest."}, "cohesion": {"method": "The cell is parted between its two materials by 13 Å of vacuum, with a dipole correction, and relaxed. The change in the work of separation is the guest's energy on the faces less that in its lowest form at the interface (Rice and Wang's measure), so a positive one strengthens it and a negative one embrittles it. This is ideal brittle parting, with no plasticity, and it matters only as far as the guest gathers there. r²SCAN relaxed 4 of the potential's forms on the faces. The two materials stay joined at the cell's second interface.", "lab_check": "This sort missed its lab check, of the sign of a guest's effect on adhesion. With the guest in the lowest form that counted on either face, r²SCAN (in some cases r²SCAN+rVV10) had the right sign in 12 of 13 cases where it lowers a measured adhesion, and in 6 of 11 where it raises one (3 of 11 before we found values on oxides' faces unsound, and stopped counting them). With the guest kept on the wire's face those were 9 of 13 and 9 of 11. Most of the measurements are loose, and a bare face can be far more reactive than a real one.", "doubts": ["Some of these results are doubtful; see the notes after them."], "with_the_guest_on_the_face_of_the_wire": {"form": "added, 1.2 Å beyond the outermost plane of the face of Mo", "r²SCAN": {"guest_to_neighbours_A": {"Mo": [1.95, 1.95, 2.09]}, "largest_move_of_the_host_A": 0.13, "guest_Bader_charge_e": -1.28, "change_in_work_function_eV": 0.09, "segregation_energy_eV": -2.53}, "change_in_work_of_separation_eV_per_guest": {"r²SCAN": 0.33, "PBEsol": 0.39, "RPBE": 0.11}, "at_this_coverage": {"r²SCAN": {"J_m2": 0.05, "percent_of_the_clean_work": 1.1}}, "agreement": "The methods agree on the sign. In r²SCAN, PBEsol and RPBE it raises the work of this parting, which isn't the easiest. They span 0.28 eV, or 72% of the largest."}, "with_the_guest_on_the_face_of_the_other_material": {"form": "added, 1.1 Å beyond the outermost plane of the face of TiN", "r²SCAN": {"guest_to_neighbours_A": {"Ti": [1.92, 1.93, 1.93]}, "largest_move_of_the_host_A": 0.13, "guest_Bader_charge_e": -1.51, "change_in_work_function_eV": 0.07, "segregation_energy_eV": -3.27}, "change_in_work_of_separation_eV_per_guest": {"r²SCAN": -0.41, "PBEsol": -0.3, "RPBE": -0.61}, "at_this_coverage": {"r²SCAN": {"J_m2": -0.07, "percent_of_the_clean_work": -1.3}}, "agreement": "The methods agree on the sign. In r²SCAN, PBEsol and RPBE it lowers the work of separation of the interface. They span 0.31 eV, or 51% of the largest."}, "notes_on_the_results": {"doubts": ["In r²SCAN, PBEsol and RPBE, on the faces, the cell without the guest is magnetic, and the guest can change its moments."]}}, "structure": {"about": "The lowest form at the interface, relaxed in r²SCAN, in Å, from the guest outwards. The interface is normal to z.", "cell": [[7.276, 2.573, 0.0], [-1.819, 12.863, 0.0], [1.408, 1.398, 23.122]], "atoms": "N 0.00 0.00 0.00; Mo -1.33 0.77 -1.31; Ti -1.48 -0.66 1.21; Ti 1.46 -0.68 1.23; Mo 1.53 0.66 -1.23; Ti -0.07 1.88 1.12; Mo -0.28 -1.84 -1.16; N 0.04 -1.51 2.39; N 1.43 1.07 2.37; N -1.50 1.07 2.35; Mo 2.43 -1.96 -1.19; Ti 0.14 -3.24 1.20; Mo 0.58 3.23 -1.20; Mo 0.57 -0.63 -3.44; Ti 0.00 0.22 3.59; Ti 2.86 1.92 1.17; Ti -2.99 1.95 1.15; Mo -3.03 -1.90 -1.23; Mo -0.33 1.94 -3.43; N -2.91 -1.51 2.38; Mo -2.19 3.23 -1.18; Mo -2.16 -0.64 -3.43; N 3.01 -1.50 2.38; Mo -3.97 0.65 -1.20; N -0.06 3.64 2.34; Ti -2.84 -3.21 1.20; Ti -1.40 -2.36 3.58; Ti 1.57 -2.36 3.59; Ti 3.12 -3.20 1.19; Ti -2.95 0.22 3.56; Mo 2.40 1.95 -3.44; Ti 2.94 0.22 3.57; Mo 0.51 -4.53 -1.19; Ti 1.39 2.81 3.55; Ti -1.53 2.80 3.54; Mo 3.30 -0.64 -3.43; Ti 1.40 4.51 1.14; Mo -1.25 -3.21 -3.43; N -1.33 -4.06 2.36; Ti -1.49 4.51 1.15; Mo 1.46 -3.21 -3.43; N 1.64 -4.05 2.35; Mo -3.10 1.96 -3.43; N -1.46 -0.63 4.83; N 1.48 -0.63 4.83; Mo -2.18 -4.50 -1.18; N -0.04 1.95 4.81; N 2.85 3.65 2.35; N -2.98 3.66 2.34; Mo 3.23 -4.55 -1.19; Mo -1.27 4.50 -3.40; N 0.09 -3.21 4.83; Mo -1.26 0.64 -5.65; Mo 1.46 4.51 -3.41; Mo 1.48 0.64 -5.65; Mo -0.40 5.75 -1.18; N 2.89 1.94 4.82; N -2.96 1.95 4.81; Mo -0.35 -1.94 -5.65; Ti -1.18 -5.77 1.17; Ti 0.18 -4.91 3.56; Ti 1.77 -5.77 1.16; Ti 0.04 -1.50 6.08; Mo 2.34 5.77 -1.18; Ti 1.46 1.08 6.08; Ti -1.47 1.09 6.08; Mo 2.38 -1.93 -5.64; Ti -0.11 5.38 3.55; N -2.85 -3.21 4.83; Mo 0.56 3.22 -5.64; N 3.05 -3.21 4.82; Ti -2.77 -4.91 3.57; Mo -3.08 -1.94 -5.66; Mo -0.36 -5.78 -3.41; N 1.39 4.52 4.81; N -1.54 4.51 4.80; N 1.37 6.24 2.34; Ti 3.12 -4.91 3.55; Mo -2.17 3.21 -5.63; N -1.56 6.24 2.33; Ti -2.89 -1.49 6.08; Mo -4.00 4.50 -3.40; Ti 2.97 -1.50 6.08; Mo -3.99 0.64 -5.64; Ti 2.82 5.38 3.54; Ti -0.05 3.66 6.07; Mo 2.36 -5.79 -3.40; Ti -3.04 5.38 3.55; Mo 0.56 -4.51 -5.63; N -0.01 0.22 7.28; Mo -1.32 -7.11 -1.19; Mo -3.09 -5.78 -3.42; Ti -1.36 -4.08 6.08; Ti 1.58 -4.08 6.07; N -2.68 -6.62 2.34; Mo -2.17 -4.51 -5.64; N -1.28 -5.78 4.81; Ti 2.88 3.66 6.08; Ti -2.99 3.66 6.07; N 1.67 -5.78 4.81; Ti 2.87 7.10 1.15; N -1.44 -2.36 7.29; N 1.49 -2.36 7.29; N 2.91 0.22 7.28; N -2.93 0.23 7.27; Mo 3.29 -4.50 -5.63; N 1.43 2.81 7.27; Mo 0.56 -0.66 -7.88; N -1.49 2.81 7.27; Mo -0.36 5.79 -5.63; Mo -0.36 1.91 -7.87; Mo -2.17 -0.66 -7.88; Mo 2.37 5.79 -5.63; Mo 2.37 1.91 -7.88; Mo 3.29 -0.66 -7.88; Ti 4.54 -4.07 6.07; Mo -1.25 -3.23 -7.88; Ti 1.41 -0.63 8.48; Ti -1.50 -0.63 8.48; Mo 1.47 -3.23 -7.87; Mo -3.08 1.91 -7.87; Ti -0.01 1.95 8.48; N 0.13 -4.93 7.29; Ti 1.34 6.23 6.07; Ti -1.61 6.23 6.07; N 4.44 -2.36 7.29; N 2.80 7.09 4.81; N -0.09 5.38 7.27; Ti 0.00 -3.20 8.46; Mo -1.27 -7.08 -5.63; Mo -1.26 4.49 -7.86; Ti 2.88 1.95 8.48; Mo 1.47 4.48 -7.86; Ti -2.92 1.96 8.47; N 3.09 -4.92 7.28; N 2.85 5.39 7.27; Ti 2.96 -3.20 8.45; Ti 4.33 -0.63 8.47; N -3.04 5.38 7.27; Ti 1.44 4.54 8.47; Ti -1.51 4.54 8.46; Mo -0.35 -5.80 -7.86; Mo -3.99 4.49 -7.86; Mo 2.38 -5.80 -7.86; Mo -1.27 0.61 -10.11; Mo 1.46 0.62 -10.11; Mo -3.08 -5.80 -7.87; Mo -0.34 -1.95 -10.11; Ti -1.34 -5.76 8.45; Ti 1.64 -5.75 8.45; Mo 2.39 -1.95 -10.11; Mo 0.54 3.18 -10.09; Mo -3.08 -1.95 -10.11; Mo -2.18 3.18 -10.08; Mo -0.79 0.71 10.79; Mo -4.00 0.61 -10.10; Mo 0.21 -1.82 10.81; Mo 1.97 0.72 10.79; Mo 0.58 -4.53 -10.09; Mo -2.54 -1.83 10.80; Mo -2.15 -4.53 -10.10; Mo 0.97 3.26 10.81; Mo 2.95 -1.82 10.82; Ti 2.80 7.11 8.45; Mo -1.75 3.25 10.83; Mo 3.30 -4.53 -10.07; Mo -0.35 5.76 -10.06; Mo -4.91 3.19 -10.07; Mo 1.12 -4.40 10.82; Mo -1.60 -4.39 10.82; Mo 3.72 3.27 10.80; Mo 3.84 -4.42 10.81; Mo 0.14 5.83 10.85; Mo -1.25 -7.10 -10.06; Mo -2.55 5.85 10.83; Mo 2.82 5.82 10.85"}, "run_times": ["relaxations with the learned potential PET-MAD, which propose the guest's sites, 3 runs (128 to 175 atoms): 62 to 344 s each on 16 vCPUs (AMD EPYC).", "r²SCAN relaxation, 11 runs (128 to 176 atoms): 151 to 660 s each on 8 vCPUs (AMD EPYC).", "r²SCAN single point, with a search for lower electronic states, in the DFT code, 11 runs (128 to 176 atoms): 35 to 87 s each on one H200.", "PBEsol stresses of the perfect crystal, for its lattice, in the DFT code (1 atoms): 5 s on 16 vCPUs (AMD EPYC).", "PBEsol single point, with a search for lower electronic states, in the DFT code, 2 runs (128 to 129 atoms): 269 to 284 s each on 16 vCPUs (AMD EPYC).", "RPBE stresses of the perfect crystal, for its lattice, in the DFT code (1 atoms): 4 s on 16 vCPUs (AMD EPYC).", "RPBE single point, with a search for lower electronic states, in the DFT code, 2 runs (128 to 129 atoms): 164 to 181 s each on 16 vCPUs (AMD EPYC).", "r²SCAN single point, with a search for lower electronic states, in the DFT code, 2 runs (176 atoms): 49 s each on one H100.", "PBEsol single point, with a search for lower electronic states, in the DFT code, 3 runs (175 to 176 atoms): 30 to 40 s each on one H100.", "RPBE single point, with a search for lower electronic states, in the DFT code, 2 runs (175 to 176 atoms): 31 to 32 s each on one H100.", "r²SCAN relaxation, 5 runs (175 to 176 atoms): 41 to 53 s each on one H200.", "r²SCAN relaxation (176 atoms): 46 s on one H100.", "PBEsol single point, with a search for lower electronic states, in the DFT code, 2 runs (176 atoms): 48 to 69 s each on one H200.", "RPBE single point, with a search for lower electronic states, in the DFT code, 3 runs (175 to 176 atoms): 37 to 97 s each on one H200."]}